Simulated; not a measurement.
{"formula": "Sr7Re4O19", "space_group": "C2/m", "property": "orbital make-up of the electronic states", "method": {"name": "r²SCAN, with Löwdin's projections of the states", "program": "our DFT code", "known_error": "In our tests on 61 crystals, our DFT code and VASP agreed within 0.05 eV on a centre and 1 point on a share nine times in ten, but another choice of orbitals often changes a share by 10 to 60% of itself, and typically moves a centre by 0.1 eV, or by 0.3 for an early metal's d and 0.7 for a metal's p."}, "notes": ["Our DFT code projects the states on free atoms' orbitals, made orthogonal by Löwdin's method, and our own script averages over energy, so counts and shares are approximate.", "A shell's centre is the mean energy of the middle 80% of its filled states, over all its element's atoms, and its marks are the means around their 10% and 90% points. Its count includes its share of the bonds, so a formally empty shell has one too.", "What a shell has below the lowest energy that is counted, as in the 2s bands of N, O and F, is left out, so its count can be short.", "Energies are from the valence-band top, and states are counted down to −12 eV. A shell may have gaps between its marks, so its centre is a mean and needn't be a level. Weight in a distant band can pull a mark far out, and the centre too.", "The shares of the highest filled and the lowest empty state are means over any states that are degenerate with them. Those within 0.3 eV can differ, since a flatter band nearby can outweigh that state.", "The rest of the states lies in shells that aren't named, such as most elements' outer s, or in no orbital, as between the atoms. Most metals' empty p shells aren't projected on, so their neighbours' counts and shares take in part of that weight.", "The empty d shell of Sr is projected on for the shares, and not for the counts.", "The d shell of Sr is wide enough to take in part of the neighbours' states, so its weight in the filled states can be too high.", "These states are calculated without spin–orbit coupling, which would split Re 5d, and could mix or swap the make-up of the band edges.", "The remaining notes are on the crystal's structure and ground state.", "The ground state's band edges weren't searched for again with spin–orbit coupling, so its gap with that may be too wide. The ground state's two gaps alone don't show whether spin–orbit coupling has inverted the bands.", "The magnetic orders were compared without spin–orbit coupling, which is strong on Re, and can change which is lowest.", "r²SCAN can choose the wrong magnetic order, or give one to a crystal that really has none."], "caution": "The crystal's structure or ground state is in some doubt; see the notes after the results.", "structure": {"cell": {"a": 13.668, "b": 5.581, "c": 10.385, "beta": 98.59}, "sites": [["Sr", "2a", 0, 0, 0], ["Sr", "4i", 0.0841, 0, 0.6655], ["Sr", "4i", 0.2904, 0, 0.9107], ["Sr", "4i", 0.3601, 0, 0.5437], ["Re", "4i", 0.17, 0, 0.2814], ["Re", "4i", 0.4657, 0, 0.1763], ["O", "2b", 0, 0.5, 0], ["O", "4i", 0.1017, 0, 0.4291], ["O", "4i", 0.1952, 0, 0.1151], ["O", "4i", 0.4543, 0, 0.3538], ["O", "8j", 0.0704, 0.2558, 0.2156], ["O", "8j", 0.1248, 0.255, 0.8741], ["O", "8j", 0.2436, 0.2603, 0.6532]], "relaxed_in": "r²SCAN", "starting_structure": "a measured one from the Crystallography Open Database"}, "values": {"filled_shells": {"Re 5d": {"electrons_per_atom": 4.1, "centre_eV": -6.4, "lower_mark_eV": -8.2, "upper_mark_eV": -1.2}, "O 2p": {"electrons_per_atom": 5.0, "centre_eV": -4.68, "lower_mark_eV": -7.5, "upper_mark_eV": -2.9}}, "shares_within_0.3_eV_of_the_valence_band_top_percent": {"Re 5d": 55, "O 2p": 38, "Sr 4d": 4, "the rest": 3}, "shares_within_0.3_eV_of_the_conduction_band_bottom_percent": {"Re 5d": 57, "O 2p": 35, "Sr 4d": 5, "the rest": 3}, "shares_of_the_highest_filled_state_percent": {"Re 5d": 53, "O 2p": 42, "Sr 4d": 4, "the rest": 2}, "shares_of_the_lowest_empty_state_percent": {"Re 5d": 59, "O 2p": 34, "Sr 4d": 5, "the rest": 3}}, "ground_state": {"method": "r²SCAN", "program": "our DFT code", "energy_above_hull_meV_per_atom": 0, "magnetic_order": "antiferromagnetic"}, "notes_on_the_results": {"notes": ["The remaining notes are on the crystal's structure and ground state.", "In its magnetic order, a distortion strains the crystal by up to 0.2% and shifts atoms by up to 0.01 Å, which is averaged out in the structure that is given.", "Without a U, the gap in r²SCAN of a compound with moments on an open d shell can be several times too narrow."]}, "run_times": {"this_property": ["Our DFT code, r²SCAN single point with density of states, 2 runs (60 atoms, 45 k-points, 288-point k-mesh for the density of states, spin-polarised): 19 to 23 min each on 16 vCPUs (AMD EPYC).", "Of these, the runs added for the analysis of the shells (methods run: r²SCAN) used 6.1 vCPU-hours.", "Of these, the runs added for the analysis of the band edges (methods run: r²SCAN) used 5.0 vCPU-hours.", "A calculation may also rest on runs that weren't added for it."]}}